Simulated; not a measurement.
{"material": "amorphous In₀.₉Hf₀.₁O₁.₅₅ on 4H-SiC", "family": "amorphous insulators on GaN and silicon carbide", "design": {"channel": "4H-SiC", "host": "In", "guest": "Hf", "share": 0.1, "nitrogen": 0}, "what": "one periodic stack of amorphous In₀.₉Hf₀.₁O₁.₅₅ and 4H-SiC(0001), with two interfaces", "formula": "Hf4In38C120H24O77Si120", "method": "Quenched from the melt with the learned potential PET-MAD, and partly relaxed in r²SCAN with the channel's inner planes held. The barriers use this stack's line-up, HSE06 edges for the channel, and dielectric-dependent PBE0 edges for the vibrating glass. The channel is two mirrored halves, whose backs are capped with hydrogen and face each other across a gap.", "check_against_measurements": {"summary": "Barriers for holes were compared with 18 photoemission values from three groups, mostly of simple oxides on GaN. A change of insulator within one group's values was 0.63 eV off, against 1.03 eV for predicting no change, but among the metal oxides alone it was hardly better than predicting no change. Barriers for electrons failed the same check (1.6 eV off, no better than no change), and oxynitrides, the interface's own dipole and the other properties are unchecked.", "properties": {"barrier for holes": {"bar": "missed, with an error in a change of 0.63 eV, where 0.5 was allowed and predicting no change gives 1.03", "least_change_taken_as_resolved": "0.65 eV"}}, "failed": {"barrier for electrons": "an error in a change of 1.63 eV, against a bar of 0.50 and 1.60 for predicting no change"}}, "known_limit": "Against 12 measured cases on GaN and SiC, ten of this method's conduction edges were within about 0.8 eV, as often high as low. MgO's was about 3 eV too low, and that of an oxide of Al and Ti 1.5 eV too high. So a change in the barrier for electrons between insulators was no better than predicting none.", "caveats": ["By our own rule, a cell is partly crystallised if its cations' strongest Bragg peak is over half a perfect crystal's. Glassy ones have 0.15 to 0.4 of it, and some lie between.", "The hybrid's gaps of these glasses can miss those of real films by about 2 eV either way. Silica's is 9.9 eV against a measured 8.9 (Afanas'ev and Stesmans, 2000), and MgO's barriers on GaN are 2.3 eV for holes and 0.1 for electrons, against a measured 1.2 and 2.8 (Supardan and colleagues, 2019)."], "quench_ps": 13.8, "partly_crystallised": false, "strongest_bragg_peak_of_the_cations": 0.381, "barriers_ev": {"electrons": -2.14, "holes": 2.021}, "r2scan_gap_at_one_k_point_ev": 1.064, "largest_force_left_ev_angstrom": 0.133, "structure_from_learned_potential": {"lattice_angstrom": [[9.228, 5.328, 0.0], [-9.228, 5.328, 0.0], [0.0, 0.0, 45.951]], "sites_fractional": [["Si", 0.9944, 0.4981, 0.5955], ["Si", 0.1643, 0.8359, 0.5953], ["Si", 0.0031, 0.0016, 0.5962], ["Si", 0.1606, 0.3331, 0.5976], ["Si", 0.3291, 0.6677, 0.5975], ["Si", 0.3371, 0.1716, 0.5971], ["Si", 0.4949, 0.5007, 0.597], ["Si", 0.6641, 0.8341, 0.5981], ["Si", 0.5005, 0.0045, 0.5988], ["Si", 0.6692, 0.3387, 0.596], ["Si", 0.8312, 0.6689, 0.5979], ["Si", 0.8316, 0.1633, 0.5973], ["C", 0.164, 0.6671, 0.583], ["C", 0.3343, 0.0029, 0.5834], ["C", 0.1691, 0.1704, 0.5833], ["C", 0.3286, 0.5007, 0.5835], ["C", 0.498, 0.8354, 0.5845], ["C", 0.5001, 0.3369, 0.5829], ["C", 0.663, 0.6677, 0.5837], ["C", 0.832, 0.9981, 0.5834], ["C", 0.6663, 0.1672, 0.5836], ["C", 0.833, 0.5044, 0.5821], ["C", 0.998, 0.8336, 0.5823], ["C", 0.9953, 0.3311, 0.5827], ["Si", 0.1663, 0.6666, 0.5418], ["Si", 0.3339, 0.0008, 0.542], ["Si", 0.1674, 0.1676, 0.5421], ["Si", 0.3324, 0.5001, 0.5422], ["Si", 0.4997, 0.8338, 0.5425], ["Si", 0.4998, 0.334, 0.5419], ["Si", 0.6661, 0.6669, 0.5423], ["Si", 0.8328, 0.9993, 0.5421], ["Si", 0.6665, 0.1664, 0.5422], ["Si", 0.8332, 0.5011, 0.5416], ["Si", 0.9992, 0.833, 0.5416], ["Si", 0.9989, 0.3325, 0.5418], ["C", 0.1667, 0.5, 0.528], ["C", 0.3333, 0.8333, 0.528], ["C", 0.1667, 1.0, 0.528], ["C", 0.3333, 0.3333, 0.528], ["C", 0.5, 0.6667, 0.528], ["C", 0.5, 0.1667, 0.528], ["C", 0.6667, 0.5, 0.528], ["C", 0.8333, 0.8333, 0.528], ["C", 0.6667, 1.0, 0.528], ["C", 0.8333, 0.3333, 0.528], ["C", 0.0, 0.6667, 0.528], ["C", 0.0, 0.1667, 0.528], ["Si", 0.1667, 0.5, 0.4868], ["Si", 0.3333, 0.8333, 0.4868], ["Si", 0.1667, 1.0, 0.4868], ["Si", 0.3333, 0.3333, 0.4868], ["Si", 0.5, 0.6667, 0.4868], ["Si", 0.5, 0.1667, 0.4868], ["Si", 0.6667, 0.5, 0.4868], ["Si", 0.8333, 0.8333, 0.4868], ["Si", 0.6667, 1.0, 0.4868], ["Si", 0.8333, 0.3333, 0.4868], ["Si", 0.0, 0.6667, 0.4868], ["Si", 0.0, 0.1667, 0.4868], ["C", 0.1667, 0.6667, 0.4731], ["C", 0.3333, 0.0, 0.4731], ["C", 0.1667, 0.1667, 0.4731], ["C", 0.3333, 0.5, 0.4731], ["C", 0.5, 0.8333, 0.4731], ["C", 0.5, 0.3333, 0.4731], ["C", 0.6667, 0.6667, 0.4731], ["C", 0.8333, 0.0, 0.4731], ["C", 0.6667, 0.1667, 0.4731], ["C", 0.8333, 0.5, 0.4731], ["C", 0.0, 0.8333, 0.4731], ["C", 0.0, 0.3333, 0.4731], ["Si", 0.1667, 0.6667, 0.432], ["Si", 0.3333, 0.0, 0.432], ["Si", 0.1667, 0.1667, 0.432], ["Si", 0.3333, 0.5, 0.432], ["Si", 0.5, 0.8333, 0.432], ["Si", 0.5, 0.3333, 0.432], ["Si", 0.6667, 0.6667, 0.432], ["Si", 0.8333, 0.0, 0.432], ["Si", 0.6667, 0.1667, 0.432], ["Si", 0.8333, 0.5, 0.432], ["Si", 0.0, 0.8333, 0.432], ["Si", 0.0, 0.3333, 0.432], ["C", 1.0, 0.5, 0.4184], ["C", 0.1667, 0.8333, 0.4184], ["C", 0.0, 0.0, 0.4184], ["C", 0.1667, 0.3333, 0.4184], ["C", 0.3333, 0.6667, 0.4184], ["C", 0.3333, 0.1667, 0.4184], ["C", 0.5, 0.5, 0.4184], ["C", 0.6667, 0.8333, 0.4184], ["C", 0.5, 1.0, 0.4184], ["C", 0.6667, 0.3333, 0.4184], ["C", 0.8333, 0.6667, 0.4184], ["C", 0.8333, 0.1667, 0.4184], ["Si", 1.0, 0.5, 0.3772], ["Si", 0.1667, 0.8333, 0.3772], ["Si", 0.0, 0.0, 0.3772], ["Si", 0.1667, 0.3333, 0.3772], ["Si", 0.3333, 0.6667, 0.3772], ["Si", 0.3333, 0.1667, 0.3772], ["Si", 0.5, 0.5, 0.3772], ["Si", 0.6667, 0.8333, 0.3772], ["Si", 0.5, 1.0, 0.3772], ["Si", 0.6667, 0.3333, 0.3772], ["Si", 0.8333, 0.6667, 0.3772], ["Si", 0.8333, 0.1667, 0.3772], ["C", 0.1667, 0.6667, 0.3635], ["C", 0.3333, 0.0, 0.3635], ["C", 0.1667, 0.1667, 0.3635], ["C", 0.3333, 0.5, 0.3635], ["C", 0.5, 0.8333, 0.3635], ["C", 0.5, 0.3333, 0.3635], ["C", 0.6667, 0.6667, 0.3635], ["C", 0.8333, 0.0, 0.3635], ["C", 0.6667, 0.1667, 0.3635], ["C", 0.8333, 0.5, 0.3635], ["C", 0.0, 0.8333, 0.3635], ["C", 0.0, 0.3333, 0.3635], ["H", 0.1667, 0.6667, 0.3402], ["H", 0.3333, 0.0, 0.3402], ["H", 0.1667, 0.1667, 0.3402], ["H", 0.3333, 0.5, 0.3402], ["H", 0.5, 0.8333, 0.3402], ["H", 0.5, 0.3333, 0.3402], ["H", 0.6667, 0.6667, 0.3402], ["H", 0.8333, 0.0, 0.3402], ["H", 0.6667, 0.1667, 0.3402], ["H", 0.8333, 0.5, 0.3402], ["H", 0.0, 0.8333, 0.3402], ["H", 0.0, 0.3333, 0.3402], ["Si", 0.0028, 0.5015, 0.9995], ["Si", 0.1646, 0.8337, 0.0002], ["Si", 0.0019, 0.0026, 0.0008], ["Si", 0.1705, 0.3417, 0.9999], ["Si", 0.3351, 0.6699, 0.9991], ["Si", 0.3354, 0.1726, 0.0008], ["Si", 0.501, 0.5005, 0.9971], ["Si", 0.6676, 0.8369, 0.0006], ["Si", 0.4992, 0.0029, 0.9998], ["Si", 0.6702, 0.3367, 0.9987], ["Si", 0.8323, 0.6694, 0.0008], ["Si", 0.8372, 0.1691, 0.9991], ["C", 0.1683, 0.6686, 0.0133], ["C", 0.3315, 0.0016, 0.0135], ["C", 0.1674, 0.1718, 0.0136], ["C", 0.3375, 0.5049, 0.013], ["C", 0.4997, 0.8359, 0.0133], ["C", 0.5037, 0.3376, 0.0132], ["C", 0.6648, 0.6674, 0.0132], ["C", 0.8352, 0.0027, 0.014], ["C", 0.6689, 0.1685, 0.0129], ["C", 0.8364, 0.5032, 0.0132], ["C", 0.0002, 0.8353, 0.0142], ["C", 0.0014, 0.3359, 0.0136], ["Si", 0.167, 0.6668, 0.0545], ["Si", 0.333, 0.0002, 0.0547], ["Si", 0.1667, 0.1678, 0.0547], ["Si", 0.3345, 0.501, 0.0542], ["Si", 0.4997, 0.8335, 0.0545], ["Si", 0.501, 0.3347, 0.0543], ["Si", 0.6657, 0.6661, 0.0544], ["Si", 0.8336, 0.0006, 0.0548], ["Si", 0.6672, 0.167, 0.0542], ["Si", 0.8338, 0.5003, 0.0544], ["Si", 0.0, 0.8336, 0.055], ["Si", 0.0001, 0.3337, 0.0546], ["C", 0.1667, 0.5, 0.0684], ["C", 0.3333, 0.8333, 0.0684], ["C", 0.1667, 1.0, 0.0684], ["C", 0.3333, 0.3333, 0.0684], ["C", 0.5, 0.6667, 0.0684], ["C", 0.5, 0.1667, 0.0684], ["C", 0.6667, 0.5, 0.0684], ["C", 0.8333, 0.8333, 0.0684], ["C", 0.6667, 1.0, 0.0684], ["C", 0.8333, 0.3333, 0.0684], ["C", 0.0, 0.6667, 0.0684], ["C", 0.0, 0.1667, 0.0684], ["Si", 0.1667, 0.5, 0.1096], ["Si", 0.3333, 0.8333, 0.1096], ["Si", 0.1667, 1.0, 0.1096], ["Si", 0.3333, 0.3333, 0.1096], ["Si", 0.5, 0.6667, 0.1096], ["Si", 0.5, 0.1667, 0.1096], ["Si", 0.6667, 0.5, 0.1096], ["Si", 0.8333, 0.8333, 0.1096], ["Si", 0.6667, 1.0, 0.1096], ["Si", 0.8333, 0.3333, 0.1096], ["Si", 0.0, 0.6667, 0.1096], ["Si", 0.0, 0.1667, 0.1096], ["C", 0.1667, 0.6667, 0.1233], ["C", 0.3333, 0.0, 0.1233], ["C", 0.1667, 0.1667, 0.1233], ["C", 0.3333, 0.5, 0.1233], ["C", 0.5, 0.8333, 0.1233], ["C", 0.5, 0.3333, 0.1233], ["C", 0.6667, 0.6667, 0.1233], ["C", 0.8333, 0.0, 0.1233], ["C", 0.6667, 0.1667, 0.1233], ["C", 0.8333, 0.5, 0.1233], ["C", 0.0, 0.8333, 0.1233], ["C", 0.0, 0.3333, 0.1233], ["Si", 0.1667, 0.6667, 0.1644], ["Si", 0.3333, 0.0, 0.1644], ["Si", 0.1667, 0.1667, 0.1644], ["Si", 0.3333, 0.5, 0.1644], ["Si", 0.5, 0.8333, 0.1644], ["Si", 0.5, 0.3333, 0.1644], ["Si", 0.6667, 0.6667, 0.1644], ["Si", 0.8333, 0.0, 0.1644], ["Si", 0.6667, 0.1667, 0.1644], ["Si", 0.8333, 0.5, 0.1644], ["Si", 0.0, 0.8333, 0.1644], ["Si", 0.0, 0.3333, 0.1644], ["C", 1.0, 0.5, 0.178], ["C", 0.1667, 0.8333, 0.178], ["C", 0.0, 0.0, 0.178], ["C", 0.1667, 0.3333, 0.178], ["C", 0.3333, 0.6667, 0.178], ["C", 0.3333, 0.1667, 0.178], ["C", 0.5, 0.5, 0.178], ["C", 0.6667, 0.8333, 0.178], ["C", 0.5, 1.0, 0.178], ["C", 0.6667, 0.3333, 0.178], ["C", 0.8333, 0.6667, 0.178], ["C", 0.8333, 0.1667, 0.178], ["Si", 1.0, 0.5, 0.2192], ["Si", 0.1667, 0.8333, 0.2192], ["Si", 0.0, 0.0, 0.2192], ["Si", 0.1667, 0.3333, 0.2192], ["Si", 0.3333, 0.6667, 0.2192], ["Si", 0.3333, 0.1667, 0.2192], ["Si", 0.5, 0.5, 0.2192], ["Si", 0.6667, 0.8333, 0.2192], ["Si", 0.5, 1.0, 0.2192], ["Si", 0.6667, 0.3333, 0.2192], ["Si", 0.8333, 0.6667, 0.2192], ["Si", 0.8333, 0.1667, 0.2192], ["C", 0.1667, 0.6667, 0.2329], ["C", 0.3333, 0.0, 0.2329], ["C", 0.1667, 0.1667, 0.2329], ["C", 0.3333, 0.5, 0.2329], ["C", 0.5, 0.8333, 0.2329], ["C", 0.5, 0.3333, 0.2329], ["C", 0.6667, 0.6667, 0.2329], ["C", 0.8333, 0.0, 0.2329], ["C", 0.6667, 0.1667, 0.2329], ["C", 0.8333, 0.5, 0.2329], ["C", 0.0, 0.8333, 0.2329], ["C", 0.0, 0.3333, 0.2329], ["H", 0.1667, 0.6667, 0.2562], ["H", 0.3333, 0.0, 0.2562], ["H", 0.1667, 0.1667, 0.2562], ["H", 0.3333, 0.5, 0.2562], ["H", 0.5, 0.8333, 0.2562], ["H", 0.5, 0.3333, 0.2562], ["H", 0.6667, 0.6667, 0.2562], ["H", 0.8333, 0.0, 0.2562], ["H", 0.6667, 0.1667, 0.2562], ["H", 0.8333, 0.5, 0.2562], ["H", 0.0, 0.8333, 0.2562], ["H", 0.0, 0.3333, 0.2562], ["O", 0.6445, 0.5013, 0.8148], ["In", 0.4789, 0.847, 0.6638], ["O", 0.9615, 0.6272, 0.6917], ["In", 0.1872, 0.5267, 0.9303], ["O", 0.8435, 0.779, 0.7937], ["O", 0.241, 0.2058, 0.7483], ["O", 0.926, 0.7556, 0.908], ["O", 0.4138, 0.235, 0.7987], ["O", 0.5973, 0.2795, 0.7382], ["O", 0.9108, 0.0348, 0.9082], ["O", 0.7772, 0.1341, 0.7684], ["O", 0.0144, 0.5057, 0.9635], ["O", 0.1073, 0.3613, 0.7893], ["O", 0.8329, 0.6778, 0.9652], ["In", 0.0928, 0.1528, 0.7156], ["O", 0.1064, 0.9937, 0.8602], ["O", 0.9211, 0.1756, 0.853], ["In", 0.2242, 0.0107, 0.6608], ["O", 0.6608, 0.8375, 0.6348], ["Hf", 0.0213, 0.8043, 0.7697], ["O", 0.6709, 0.8445, 0.9652], ["O", 0.6077, 0.9812, 0.9134], ["O", 0.3547, 0.653, 0.9004], ["O", 0.2638, 0.2958, 0.8381], ["O", 0.2883, 0.9051, 0.9024], ["In", 0.772, 0.4576, 0.7154], ["In", 0.8657, 0.5319, 0.818], ["O", 0.9648, 0.9503, 0.7434], ["O", 0.2488, 0.8162, 0.8426], ["In", 0.4872, 0.7045, 0.7287], ["O", 0.8354, 0.1486, 0.6332], ["O", 0.4922, 0.0044, 0.9643], ["In", 0.1989, 0.2123, 0.7917], ["O", 0.4982, 0.4988, 0.9614], ["O", 0.9046, 0.6823, 0.8507], ["O", 0.4807, 0.5009, 0.6329], ["In", 0.7291, 0.6603, 0.8777], ["O", 0.9142, 0.3981, 0.7348], ["O", 0.6558, 0.74, 0.9104], ["In", 0.4905, 0.061, 0.8829], ["O", 0.9573, 0.0809, 0.8031], ["O", 0.2842, 0.6553, 0.7479], ["O", 0.0602, 0.9869, 0.6864], ["O", 0.0027, 0.0018, 0.965], ["O", 0.4557, 0.1583, 0.8481], ["O", 0.1622, 0.8384, 0.6311], ["In", 0.9328, 0.7951, 0.7086], ["In", 0.1205, 0.6653, 0.6581], ["Hf", 0.7542, 0.0131, 0.8788], ["O", 0.2402, 0.205, 0.9137], ["O", 0.9893, 0.4926, 0.6311], ["Hf", 0.4717, 0.3483, 0.8391], ["O", 0.466, 0.6593, 0.6838], ["O", 0.9136, 0.1472, 0.6941], ["O", 0.2697, 0.3138, 0.6922], ["O", 0.1445, 0.3342, 0.6329], ["O", 0.3353, 0.6729, 0.9628], ["O", 0.0469, 0.648, 0.7891], ["In", 0.5855, 0.2035, 0.7793], ["O", 0.61, 0.7818, 0.7662], ["In", 0.1304, 0.1902, 0.8745], ["O", 0.1557, 0.8288, 0.9641], ["In", 0.2172, 0.5911, 0.7925], ["In", 0.6539, 0.6258, 0.6608], ["O", 0.1754, 0.3592, 0.9643], ["In", 0.8642, 0.9828, 0.6601], ["In", 0.5535, 0.2376, 0.663], ["O", 0.0506, 0.5837, 0.903], ["O", 0.8292, 0.6406, 0.7454], ["O", 0.7447, 0.2734, 0.6853], ["O", 0.1395, 0.8171, 0.7345], ["O", 0.9979, 0.4492, 0.8354], ["In", 0.9531, 0.3859, 0.8781], ["In", 0.7578, 0.1652, 0.7228], ["O", 0.8491, 0.1728, 0.9633], ["In", 0.3148, 0.0119, 0.9404], ["In", 0.5081, 0.7792, 0.9323], ["In", 0.102, 0.8016, 0.8765], ["O", 0.1257, 0.4939, 0.6827], ["O", 0.7595, 0.2231, 0.893], ["In", 0.8349, 0.8473, 0.937], ["O", 0.6033, 0.4418, 0.6876], ["O", 0.503, 0.189, 0.9184], ["In", 0.9376, 0.3217, 0.662], ["O", 0.0198, 0.0068, 0.6312], ["O", 0.7625, 0.8021, 0.6885], ["In", 0.645, 0.607, 0.7759], ["O", 0.559, 0.9457, 0.7123], ["O", 0.7565, 0.3067, 0.8075], ["O", 0.4164, 0.9918, 0.7734], ["O", 0.3742, 0.6238, 0.8209], ["In", 0.3004, 0.4708, 0.6624], ["O", 0.1326, 0.97, 0.7979], ["O", 0.3201, 0.6692, 0.6338], ["In", 0.3247, 0.9982, 0.8155], ["In", 0.8089, 0.9554, 0.7697], ["In", 0.6833, 0.1783, 0.9382], ["In", 0.4285, 0.3245, 0.721], ["In", 0.4541, 0.3513, 0.928], ["O", 0.8278, 0.6763, 0.6329], ["In", 0.3819, 0.7321, 0.8573], ["O", 0.6836, 0.3531, 0.6306], ["O", 0.5611, 0.9463, 0.8569], ["O", 0.3903, 0.12, 0.6946], ["In", 0.9419, 0.9065, 0.8304], ["In", 0.0519, 0.1843, 0.9381], ["O", 0.2871, 0.8318, 0.6833], ["Hf", 0.9194, 0.2538, 0.8099], ["O", 0.4919, 0.5155, 0.744], ["O", 0.7627, 0.8526, 0.8563], ["O", 0.0904, 0.3411, 0.9033], ["O", 0.3337, 0.1788, 0.9656], ["In", 0.1004, 0.5857, 0.7229], ["O", 0.6807, 0.3415, 0.9636], ["O", 0.3551, 0.1776, 0.633], ["In", 0.367, 0.9521, 0.7258], ["O", 0.5034, 0.0133, 0.6351], ["O", 0.5505, 0.4467, 0.8795], ["In", 0.976, 0.6479, 0.9394]]}, "structure_after_r2scan": {"lattice_angstrom": [[9.228, 5.328, 0.0], [-9.228, 5.328, 0.0], [0.0, 0.0, 45.951]], "sites_fractional": [["Si", 0.9943, 0.4958, 0.5955], ["Si", 0.1655, 0.8351, 0.5964], ["Si", 0.0034, 0.0007, 0.5957], ["Si", 0.1607, 0.3304, 0.5966], ["Si", 0.3291, 0.6645, 0.5971], ["Si", 0.3391, 0.1708, 0.5957], ["Si", 0.4948, 0.4977, 0.5962], ["Si", 0.6636, 0.8312, 0.5977], ["Si", 0.4998, 0.0004, 0.5986], ["Si", 0.6689, 0.3373, 0.596], ["Si", 0.8318, 0.6673, 0.5974], ["Si", 0.831, 0.1603, 0.5969], ["C", 0.164, 0.666, 0.5835], ["C", 0.3343, 0.0002, 0.5834], ["C", 0.1692, 0.1682, 0.5828], ["C", 0.3287, 0.4984, 0.5831], ["C", 0.4978, 0.8327, 0.5843], ["C", 0.5014, 0.3358, 0.5821], ["C", 0.6634, 0.6656, 0.5836], ["C", 0.832, 0.9956, 0.5832], ["C", 0.6656, 0.1654, 0.5839], ["C", 0.8332, 0.5025, 0.5822], ["C", 0.9993, 0.8327, 0.5827], ["C", 0.995, 0.3292, 0.5826], ["Si", 0.1661, 0.6666, 0.5419], ["Si", 0.3338, 1.0, 0.5419], ["Si", 0.1674, 0.1671, 0.5417], ["Si", 0.3323, 0.4996, 0.5418], ["Si", 0.4997, 0.8334, 0.5423], ["Si", 0.5003, 0.334, 0.5414], ["Si", 0.6661, 0.6665, 0.5421], ["Si", 0.8328, 0.9987, 0.5419], ["Si", 0.6663, 0.1662, 0.5422], ["Si", 0.8332, 0.5007, 0.5415], ["Si", 0.9997, 0.8328, 0.5417], ["Si", 0.9986, 0.3322, 0.5416], ["C", 0.1667, 0.5, 0.528], ["C", 0.3333, 0.8333, 0.528], ["C", 0.1667, 1.0, 0.528], ["C", 0.3333, 0.3333, 0.528], ["C", 0.5, 0.6667, 0.528], ["C", 0.5, 0.1667, 0.528], ["C", 0.6667, 0.5, 0.528], ["C", 0.8333, 0.8333, 0.528], ["C", 0.6667, 1.0, 0.528], ["C", 0.8333, 0.3333, 0.528], ["C", 0.0, 0.6667, 0.528], ["C", 0.0, 0.1667, 0.528], ["Si", 0.1667, 0.5, 0.4868], ["Si", 0.3333, 0.8333, 0.4868], ["Si", 0.1667, 1.0, 0.4868], ["Si", 0.3333, 0.3333, 0.4868], ["Si", 0.5, 0.6667, 0.4868], ["Si", 0.5, 0.1667, 0.4868], ["Si", 0.6667, 0.5, 0.4868], ["Si", 0.8333, 0.8333, 0.4868], ["Si", 0.6667, 1.0, 0.4868], ["Si", 0.8333, 0.3333, 0.4868], ["Si", 0.0, 0.6667, 0.4868], ["Si", 0.0, 0.1667, 0.4868], ["C", 0.1667, 0.6667, 0.4731], ["C", 0.3333, 0.0, 0.4731], ["C", 0.1667, 0.1667, 0.4731], ["C", 0.3333, 0.5, 0.4731], ["C", 0.5, 0.8333, 0.4731], ["C", 0.5, 0.3333, 0.4731], ["C", 0.6667, 0.6667, 0.4731], ["C", 0.8333, 0.0, 0.4731], ["C", 0.6667, 0.1667, 0.4731], ["C", 0.8333, 0.5, 0.4731], ["C", 0.0, 0.8333, 0.4731], ["C", 0.0, 0.3333, 0.4731], ["Si", 0.1667, 0.6667, 0.432], ["Si", 0.3333, 0.0, 0.432], ["Si", 0.1667, 0.1667, 0.432], ["Si", 0.3333, 0.5, 0.432], ["Si", 0.5, 0.8333, 0.432], ["Si", 0.5, 0.3333, 0.432], ["Si", 0.6667, 0.6667, 0.432], ["Si", 0.8333, 0.0, 0.432], ["Si", 0.6667, 0.1667, 0.432], ["Si", 0.8333, 0.5, 0.432], ["Si", 0.0, 0.8333, 0.432], ["Si", 0.0, 0.3333, 0.432], ["C", 1.0, 0.5, 0.4184], ["C", 0.1667, 0.8333, 0.4184], ["C", 0.0, 0.0, 0.4184], ["C", 0.1667, 0.3333, 0.4184], ["C", 0.3333, 0.6667, 0.4184], ["C", 0.3333, 0.1667, 0.4184], ["C", 0.5, 0.5, 0.4184], ["C", 0.6667, 0.8333, 0.4184], ["C", 0.5, 1.0, 0.4184], ["C", 0.6667, 0.3333, 0.4184], ["C", 0.8333, 0.6667, 0.4184], ["C", 0.8333, 0.1667, 0.4184], ["Si", 1.0, 0.5, 0.3772], ["Si", 0.1667, 0.8333, 0.3772], ["Si", 0.0, 0.0, 0.3772], ["Si", 0.1667, 0.3333, 0.3772], ["Si", 0.3333, 0.6667, 0.3772], ["Si", 0.3333, 0.1667, 0.3772], ["Si", 0.5, 0.5, 0.3772], ["Si", 0.6667, 0.8333, 0.3772], ["Si", 0.5, 1.0, 0.3772], ["Si", 0.6667, 0.3333, 0.3772], ["Si", 0.8333, 0.6667, 0.3772], ["Si", 0.8333, 0.1667, 0.3772], ["C", 0.1667, 0.6667, 0.3635], ["C", 0.3333, 0.0, 0.3635], ["C", 0.1667, 0.1667, 0.3635], ["C", 0.3333, 0.5, 0.3635], ["C", 0.5, 0.8333, 0.3635], ["C", 0.5, 0.3333, 0.3635], ["C", 0.6667, 0.6667, 0.3635], ["C", 0.8333, 0.0, 0.3635], ["C", 0.6667, 0.1667, 0.3635], ["C", 0.8333, 0.5, 0.3635], ["C", 0.0, 0.8333, 0.3635], ["C", 0.0, 0.3333, 0.3635], ["H", 0.1667, 0.6667, 0.3402], ["H", 0.3333, 0.0, 0.3402], ["H", 0.1667, 0.1667, 0.3402], ["H", 0.3333, 0.5, 0.3402], ["H", 0.5, 0.8333, 0.3402], ["H", 0.5, 0.3333, 0.3402], ["H", 0.6667, 0.6667, 0.3402], ["H", 0.8333, 0.0, 0.3402], ["H", 0.6667, 0.1667, 0.3402], ["H", 0.8333, 0.5, 0.3402], ["H", 0.0, 0.8333, 0.3402], ["H", 0.0, 0.3333, 0.3402], ["Si", 0.0026, 0.4983, 0.9998], ["Si", 0.1635, 0.8302, 0.0002], ["Si", 0.0014, 0.9994, 0.0009], ["Si", 0.1704, 0.3386, 0.0001], ["Si", 0.3346, 0.6674, 0.9992], ["Si", 0.3344, 0.168, 0.0011], ["Si", 0.5007, 0.4988, 0.9975], ["Si", 0.6677, 0.8338, 0.0004], ["Si", 0.4994, 0.0, 1.0], ["Si", 0.669, 0.334, 0.9984], ["Si", 0.8317, 0.6667, 0.0007], ["Si", 0.8372, 0.1666, 0.9991], ["C", 0.1677, 0.666, 0.0133], ["C", 0.3314, 0.9983, 0.0135], ["C", 0.1673, 0.1689, 0.0135], ["C", 0.3369, 0.5026, 0.013], ["C", 0.5003, 0.8336, 0.0132], ["C", 0.5027, 0.3348, 0.013], ["C", 0.665, 0.6653, 0.0133], ["C", 0.8348, 0.0001, 0.0137], ["C", 0.6689, 0.1668, 0.0126], ["C", 0.8355, 0.5004, 0.0128], ["C", 0.9997, 0.8325, 0.0141], ["C", 0.0014, 0.3331, 0.0135], ["Si", 0.1669, 0.6664, 0.0546], ["Si", 0.3328, 0.9994, 0.0547], ["Si", 0.1665, 0.1673, 0.0548], ["Si", 0.3344, 0.5006, 0.0544], ["Si", 0.4998, 0.833, 0.0545], ["Si", 0.5009, 0.3342, 0.0543], ["Si", 0.6657, 0.6658, 0.0545], ["Si", 0.8334, 0.0001, 0.0547], ["Si", 0.6673, 0.1668, 0.0542], ["Si", 0.8336, 0.4998, 0.0544], ["Si", 0.9999, 0.8331, 0.055], ["Si", 0.0, 0.3332, 0.0547], ["C", 0.1667, 0.5, 0.0684], ["C", 0.3333, 0.8333, 0.0684], ["C", 0.1667, 1.0, 0.0684], ["C", 0.3333, 0.3333, 0.0684], ["C", 0.5, 0.6667, 0.0684], ["C", 0.5, 0.1667, 0.0684], ["C", 0.6667, 0.5, 0.0684], ["C", 0.8333, 0.8333, 0.0684], ["C", 0.6667, 1.0, 0.0684], ["C", 0.8333, 0.3333, 0.0684], ["C", 0.0, 0.6667, 0.0684], ["C", 0.0, 0.1667, 0.0684], ["Si", 0.1667, 0.5, 0.1096], ["Si", 0.3333, 0.8333, 0.1096], ["Si", 0.1667, 1.0, 0.1096], ["Si", 0.3333, 0.3333, 0.1096], ["Si", 0.5, 0.6667, 0.1096], ["Si", 0.5, 0.1667, 0.1096], ["Si", 0.6667, 0.5, 0.1096], ["Si", 0.8333, 0.8333, 0.1096], ["Si", 0.6667, 1.0, 0.1096], ["Si", 0.8333, 0.3333, 0.1096], ["Si", 0.0, 0.6667, 0.1096], ["Si", 0.0, 0.1667, 0.1096], ["C", 0.1667, 0.6667, 0.1233], ["C", 0.3333, 0.0, 0.1233], ["C", 0.1667, 0.1667, 0.1233], ["C", 0.3333, 0.5, 0.1233], ["C", 0.5, 0.8333, 0.1233], ["C", 0.5, 0.3333, 0.1233], ["C", 0.6667, 0.6667, 0.1233], ["C", 0.8333, 0.0, 0.1233], ["C", 0.6667, 0.1667, 0.1233], ["C", 0.8333, 0.5, 0.1233], ["C", 0.0, 0.8333, 0.1233], ["C", 0.0, 0.3333, 0.1233], ["Si", 0.1667, 0.6667, 0.1644], ["Si", 0.3333, 0.0, 0.1644], ["Si", 0.1667, 0.1667, 0.1644], ["Si", 0.3333, 0.5, 0.1644], ["Si", 0.5, 0.8333, 0.1644], ["Si", 0.5, 0.3333, 0.1644], ["Si", 0.6667, 0.6667, 0.1644], ["Si", 0.8333, 0.0, 0.1644], ["Si", 0.6667, 0.1667, 0.1644], ["Si", 0.8333, 0.5, 0.1644], ["Si", 0.0, 0.8333, 0.1644], ["Si", 0.0, 0.3333, 0.1644], ["C", 1.0, 0.5, 0.178], ["C", 0.1667, 0.8333, 0.178], ["C", 0.0, 0.0, 0.178], ["C", 0.1667, 0.3333, 0.178], ["C", 0.3333, 0.6667, 0.178], ["C", 0.3333, 0.1667, 0.178], ["C", 0.5, 0.5, 0.178], ["C", 0.6667, 0.8333, 0.178], ["C", 0.5, 1.0, 0.178], ["C", 0.6667, 0.3333, 0.178], ["C", 0.8333, 0.6667, 0.178], ["C", 0.8333, 0.1667, 0.178], ["Si", 1.0, 0.5, 0.2192], ["Si", 0.1667, 0.8333, 0.2192], ["Si", 0.0, 0.0, 0.2192], ["Si", 0.1667, 0.3333, 0.2192], ["Si", 0.3333, 0.6667, 0.2192], ["Si", 0.3333, 0.1667, 0.2192], ["Si", 0.5, 0.5, 0.2192], ["Si", 0.6667, 0.8333, 0.2192], ["Si", 0.5, 1.0, 0.2192], ["Si", 0.6667, 0.3333, 0.2192], ["Si", 0.8333, 0.6667, 0.2192], ["Si", 0.8333, 0.1667, 0.2192], ["C", 0.1667, 0.6667, 0.2329], ["C", 0.3333, 0.0, 0.2329], ["C", 0.1667, 0.1667, 0.2329], ["C", 0.3333, 0.5, 0.2329], ["C", 0.5, 0.8333, 0.2329], ["C", 0.5, 0.3333, 0.2329], ["C", 0.6667, 0.6667, 0.2329], ["C", 0.8333, 0.0, 0.2329], ["C", 0.6667, 0.1667, 0.2329], ["C", 0.8333, 0.5, 0.2329], ["C", 0.0, 0.8333, 0.2329], ["C", 0.0, 0.3333, 0.2329], ["H", 0.1667, 0.6667, 0.2562], ["H", 0.3333, 0.0, 0.2562], ["H", 0.1667, 0.1667, 0.2562], ["H", 0.3333, 0.5, 0.2562], ["H", 0.5, 0.8333, 0.2562], ["H", 0.5, 0.3333, 0.2562], ["H", 0.6667, 0.6667, 0.2562], ["H", 0.8333, 0.0, 0.2562], ["H", 0.6667, 0.1667, 0.2562], ["H", 0.8333, 0.5, 0.2562], ["H", 0.0, 0.8333, 0.2562], ["H", 0.0, 0.3333, 0.2562], ["O", 0.646, 0.4748, 0.8123], ["In", 0.481, 0.825, 0.6632], ["O", 0.9617, 0.6081, 0.6905], ["In", 0.1857, 0.5168, 0.9311], ["O", 0.8444, 0.7571, 0.7928], ["O", 0.2393, 0.1913, 0.7472], ["O", 0.9209, 0.7413, 0.9078], ["O", 0.4153, 0.2125, 0.7973], ["O", 0.5971, 0.2479, 0.7363], ["O", 0.9206, 0.0271, 0.9077], ["O", 0.7791, 0.1115, 0.7676], ["O", 0.0129, 0.4978, 0.9636], ["O", 0.11, 0.3407, 0.7897], ["O", 0.8305, 0.6714, 0.9649], ["In", 0.0847, 0.1295, 0.7158], ["O", 0.1095, 0.9749, 0.8602], ["O", 0.9217, 0.1539, 0.8534], ["In", 0.2103, 0.0338, 0.6579], ["O", 0.6585, 0.832, 0.6346], ["Hf", 0.0229, 0.7811, 0.7692], ["O", 0.6712, 0.8356, 0.9648], ["O", 0.6056, 0.9714, 0.914], ["O", 0.3559, 0.637, 0.901], ["O", 0.2664, 0.2721, 0.8374], ["O", 0.2893, 0.891, 0.9023], ["In", 0.7735, 0.4335, 0.7138], ["In", 0.8668, 0.5106, 0.8181], ["O", 0.9629, 0.9274, 0.7431], ["O", 0.2485, 0.7957, 0.8426], ["In", 0.4859, 0.6777, 0.7275], ["O", 0.8321, 0.1398, 0.6327], ["O", 0.4929, 0.9998, 0.9643], ["In", 0.2007, 0.1903, 0.7912], ["O", 0.4994, 0.4983, 0.9615], ["O", 0.9078, 0.6662, 0.8499], ["O", 0.48, 0.4951, 0.632], ["In", 0.733, 0.6521, 0.8769], ["O", 0.9201, 0.3798, 0.7327], ["O", 0.6692, 0.7647, 0.906], ["In", 0.4943, 0.047, 0.883], ["O", 0.9608, 0.0606, 0.8024], ["O", 0.2849, 0.6271, 0.7478], ["O", 0.0494, 0.9636, 0.6864], ["O", 0.0034, 0.9967, 0.9649], ["O", 0.4617, 0.14, 0.847], ["O", 0.1698, 0.8429, 0.6327], ["In", 0.9299, 0.772, 0.7082], ["In", 0.1278, 0.6602, 0.6572], ["Hf", 0.7515, 0.9861, 0.8799], ["O", 0.2432, 0.1941, 0.9137], ["O", 0.989, 0.4879, 0.6312], ["Hf", 0.476, 0.3296, 0.8381], ["O", 0.4685, 0.6325, 0.6831], ["O", 0.911, 0.1261, 0.6935], ["O", 0.2617, 0.2705, 0.6879], ["O", 0.1437, 0.3257, 0.632], ["O", 0.3339, 0.6691, 0.9629], ["O", 0.0469, 0.6254, 0.7888], ["In", 0.5879, 0.1817, 0.7784], ["O", 0.611, 0.7549, 0.7643], ["In", 0.1299, 0.171, 0.8745], ["O", 0.1527, 0.822, 0.9638], ["In", 0.218, 0.5697, 0.7919], ["In", 0.6545, 0.5952, 0.6603], ["O", 0.178, 0.3536, 0.9642], ["In", 0.8546, 0.9597, 0.6601], ["In", 0.5546, 0.2056, 0.6608], ["O", 0.0467, 0.5695, 0.903], ["O", 0.8306, 0.6154, 0.7445], ["O", 0.7463, 0.2533, 0.6839], ["O", 0.1407, 0.7995, 0.7341], ["O", 0.997, 0.4272, 0.8356], ["In", 0.9526, 0.367, 0.8785], ["In", 0.7578, 0.1456, 0.722], ["O", 0.8495, 0.1688, 0.9631], ["In", 0.3152, 0.9993, 0.9404], ["In", 0.5074, 0.7689, 0.9327], ["In", 0.1023, 0.7825, 0.8768], ["O", 0.1277, 0.4727, 0.6814], ["O", 0.757, 0.2059, 0.8925], ["In", 0.8371, 0.8407, 0.9372], ["O", 0.6003, 0.413, 0.687], ["O", 0.5016, 0.1784, 0.9178], ["In", 0.9423, 0.31, 0.6607], ["O", 0.0206, 0.0094, 0.6312], ["O", 0.7579, 0.7748, 0.6878], ["In", 0.6483, 0.5818, 0.7736], ["O", 0.5655, 0.9293, 0.7111], ["O", 0.7611, 0.2863, 0.806], ["O", 0.4185, 0.9688, 0.7727], ["O", 0.3725, 0.6045, 0.8212], ["In", 0.3003, 0.4494, 0.662], ["O", 0.1356, 0.9476, 0.7973], ["O", 0.3202, 0.6626, 0.6334], ["In", 0.328, 0.9761, 0.8151], ["In", 0.8073, 0.9309, 0.7701], ["In", 0.6824, 0.1705, 0.9384], ["In", 0.4252, 0.2945, 0.7187], ["In", 0.4511, 0.3328, 0.9324], ["O", 0.8314, 0.6772, 0.6326], ["In", 0.3825, 0.7134, 0.8578], ["O", 0.6788, 0.3529, 0.6308], ["O", 0.5608, 0.926, 0.8573], ["O", 0.3837, 0.0903, 0.6921], ["In", 0.9479, 0.8866, 0.8296], ["In", 0.0567, 0.1777, 0.9382], ["O", 0.2918, 0.7791, 0.688], ["Hf", 0.9217, 0.2321, 0.8102], ["O", 0.4942, 0.4877, 0.7415], ["O", 0.7661, 0.8383, 0.8536], ["O", 0.0952, 0.3323, 0.9034], ["O", 0.3321, 0.1683, 0.9656], ["In", 0.1092, 0.571, 0.7206], ["O", 0.674, 0.3363, 0.9628], ["O", 0.3625, 0.1816, 0.6314], ["In", 0.3689, 0.93, 0.7242], ["O", 0.5026, 0.0019, 0.6353], ["O", 0.5628, 0.4409, 0.8759], ["In", 0.973, 0.6374, 0.9399]]}, "definitions": "The barrier for holes is the channel's valence edge less the insulator's, and that for electrons is the insulator's conduction edge less the channel's. By our own rule, the glass's valence edge passes over one filled level for every 20 anions, which in oxides usually puts it 0.2 to 0.7 eV under the highest, and with nitrogen can put it further. Its conduction edge passes over up to as many empty levels that are spread over fewer than ten atoms.", "run_times": ["r²SCAN and HSE06 on the channel's crystal (8 atoms): 8 s on 16 vCPUs (Intel Xeon).", "melt, quench and vibrations of the glass with PET-MAD, 6 runs (115 atoms): 1,716 to 1,802 s each on 4 vCPUs (AMD EPYC).", "r²SCAN relaxation of the glass in the DFT code, 6 runs (115 atoms): 236 to 539 s each on 16 vCPUs (AMD EPYC, Intel Xeon).", "levels of the glass in the DFT code, once with HSE06 and twice with dielectric-dependent PBE0, 6 runs (115 atoms): 492 to 1,246 s each on 16 vCPUs (AMD EPYC, Intel Xeon).", "melt and quench of the insulator on the channel with PET-MAD, 10 runs (287 atoms): 749 to 1,466 s each on 16 vCPUs (AMD EPYC, Intel Xeon).", "r²SCAN relaxation of the stack in the DFT code, 10 runs (383 atoms): 252 to 558 s each on 16 vCPUs (AMD EPYC, Intel Xeon)."]}